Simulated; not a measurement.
{"formula": "Pd4PtSb2", "space_group": "P4/mmm", "property": "Mössbauer parameters", "of": {"nucleus": "121Sb"}, "method": {"name": "r²SCAN", "program": "dft", "known_error": "In our tests its isomer shifts missed 16 measured ones by 0.5 mm/s on average, and its quadrupole couplings missed 83 measured ones of various elements, three of them Sb's, by 10% in the median."}, "notes": ["The parameters are for atoms at rest. Velocities are for the γ ray of 37.13 keV. The coupling is eQVzz, for the ground level's tabulated quadrupole moment Q of −543 mb (Stone, IAEA, INDC(NDS)-0833, 2021). A site's number counts its element's sites in the structure's order.", "The isomer shift is against InSb, from the density at the nucleus by a straight line that is fitted to the measured shifts of 16 sites. In our tests that line put InSb itself at +0.47 mm/s, and not at zero. How well it ranks similar crystals hasn't been tested.", "Spin–orbit coupling is left out, which can move the gradients at and beside Pt and Sb. In our tests it moved some heavy elements' by next to nothing, and Bi's in Bi₂Se₃ by over half."], "caution": "Some of these results are doubtful; see the notes after them.", "values": {"sites": {"Sb1": {"isomer_shift_mm_per_s": 1.67, "quadrupole_coupling_mm_per_s": 2.16, "Vzz_1e21_V_per_m2": -4.93, "asymmetry": 0, "Vzz_axis": "along c"}, "Sb2": {"isomer_shift_mm_per_s": 1.12, "quadrupole_coupling_mm_per_s": -1.3, "Vzz_1e21_V_per_m2": 2.96, "asymmetry": 0, "Vzz_axis": "along c"}}, "mean_isomer_shift_mm_per_s": 1.39}, "structure": {"cell": {"a": 4.025, "c": 7.591}, "sites": [["Pd", "4i", 0, 0.5, 0.2703], ["Pt", "1a", 0, 0, 0], ["Sb", "1b", 0, 0, 0.5], ["Sb", "1c", 0.5, 0.5, 0]], "relaxed_in": "r²SCAN", "starting_structure": "a calculated one from the Alexandria database"}, "ground_state": {"method": "r²SCAN", "program": "dft", "energy_above_hull_meV_per_atom": 70, "magnetic_order": "none"}, "notes_on_the_results": {"notes": ["At Sb1, a coarser mesh of k-points changes the quadrupole coupling by 0.14 mm/s.", "By Löwdin's projections, Sb1's valence shell holds 1.54 s and 3.34 p electrons, of which the p orbital along the axis of Vzz holds 1.15 electrons, and the two across it 1.10 each on average; Sb2's valence shell holds 1.61 s and 3.30 p electrons, of which the p orbital along the axis of Vzz holds 1.10 electrons, and the two across it 1.10 each on average. These counts move charge from anions to cations, so they compare only between sites with like neighbours, and to about 0.03 electron. In our tests an imbalance of under 0.2 electron followed the gradient poorly. In a few test crystals an s electron was worth about −19 mm/s of shift, and a p electron +1."]}, "run_times": {"this_property": ["r²SCAN single point with electric field gradients (7 atoms, 3,150 k-points): 16 s on 16 vCPUs (Intel Xeon).", "r²SCAN single point with electric field gradients (7 atoms, 1,452 k-points): 18 s on 4 vCPUs (AMD EPYC).", "r²SCAN single point (7 atoms, 720 k-points): 15 s on 4 vCPUs (AMD EPYC).", "Together these used 6.5 vCPU-minutes."]}}